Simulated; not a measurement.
{"material": "amorphous Ga₀.₈Sn₀.₂O₁.₆ on GaN", "family": "amorphous insulators on GaN and silicon carbide", "design": {"channel": "GaN", "host": "Ga", "guest": "Sn", "share": 0.2, "nitrogen": 0}, "what": "one cell of amorphous Ga₀.₈Sn₀.₂O₁.₆", "formula": "Ga36Sn9O72", "method": "Quenched from the melt with the learned potential PET-MAD, which also gave the vibrations, and relaxed with its cell in r²SCAN (our DFT code). The gap with vibrations is from one snapshot, so its difference from the gap at rest is noisy. A gap is at Γ. It passes over one filled level for every 20 anions, and up to as many empty ones that are spread over fewer than ten atoms. The optical permittivity is from r²SCAN in VASP.", "check_against_measurements": {"summary": "Barriers for holes were compared with 18 photoemission values from three groups, mostly of simple oxides on GaN. A change of insulator within one group's values was 0.63 eV off, against 1.03 eV for predicting no change, but among the metal oxides alone it was hardly better than predicting no change. Barriers for electrons failed the same check (1.6 eV off, no better than no change), and oxynitrides, the interface's own dipole and the other properties are unchecked.", "properties": {"barrier for holes": {"bar": "missed, with an error in a change of 0.63 eV, where 0.5 was allowed and predicting no change gives 1.03", "least_change_taken_as_resolved": "0.65 eV"}}, "failed": {"barrier for electrons": "an error in a change of 1.63 eV, against a bar of 0.50 and 1.60 for predicting no change"}}, "known_limit": "Against 12 measured cases on GaN and SiC, ten of this method's conduction edges were within about 0.8 eV, as often high as low. MgO's was about 3 eV too low, and that of an oxide of Al and Ti 1.5 eV too high. So a change in the barrier for electrons between insulators was no better than predicting none.", "caveats": ["By our own rule, a cell is partly crystallised if its cations' strongest Bragg peak is over half a perfect crystal's. Glassy ones have 0.15 to 0.4 of it, and some lie between.", "The hybrid's gaps of these glasses can miss those of real films by about 2 eV either way. Silica's is 9.9 eV against a measured 8.9 (Afanas'ev and Stesmans, 2000), and MgO's barriers on GaN are 2.3 eV for holes and 0.1 for electrons, against a measured 1.2 and 2.8 (Supardan and colleagues, 2019)."], "quench_ps": 14.7, "partly_crystallised": false, "density_g_cm3": 5.431, "optical_permittivity_zz": 3.655, "gap_ev": {"r2scan": 2.071, "hse06": 3.161, "dielectric_dependent_pbe0": 4.125, "dielectric_dependent_pbe0_with_vibrations": 3.919}, "cations": {"Ga": {"anions_around": 4.639, "median_bond_angstrom": 1.894}, "Sn": {"anions_around": 5.667, "median_bond_angstrom": 2.054}}, "largest_force_left_ev_angstrom": 0.058, "structure_from_learned_potential": {"lattice_angstrom": [[11.413, 0.0, 0.0], [0.0, 11.413, 0.0], [0.0, 0.0, 11.413]], "sites_fractional": [["O", 0.9209, 0.8865, 0.873], ["Ga", 0.3643, 0.5203, 0.8958], ["O", 0.0574, 0.7013, 0.3245], ["O", 0.1176, 0.0432, 0.6594], ["Ga", 0.9812, 0.0333, 0.2062], ["O", 0.6295, 0.8926, 0.2965], ["Sn", 0.3772, 0.6705, 0.557], ["Sn", 0.8919, 0.3671, 0.2192], ["Ga", 0.3202, 0.9154, 0.1236], ["O", 0.7551, 0.4659, 0.131], ["O", 0.0643, 0.6263, 0.0265], ["Ga", 0.7212, 0.6235, 0.1478], ["O", 0.4866, 0.19, 0.352], ["Ga", 0.1989, 0.9117, 0.6005], ["O", 0.4549, 0.7106, 0.4002], ["O", 0.1757, 0.4864, 0.2028], ["Ga", 0.9841, 0.0088, 0.5733], ["Ga", 0.6574, 0.3568, 0.0583], ["O", 0.4841, 0.9582, 0.4598], ["Sn", 0.8193, 0.6411, 0.3832], ["O", 0.6085, 0.9542, 0.6606], ["O", 0.3568, 0.032, 0.235], ["O", 0.7929, 0.7457, 0.6952], ["O", 0.9734, 0.3863, 0.0688], ["O", 0.7258, 0.217, 0.0245], ["Ga", 0.6475, 0.804, 0.7093], ["O", 0.7416, 0.9609, 0.064], ["O", 0.4326, 0.8518, 0.8301], ["Ga", 0.0208, 0.3585, 0.765], ["O", 0.9209, 0.2682, 0.859], ["O", 0.094, 0.2788, 0.6435], ["Ga", 0.4678, 0.9936, 0.7357], ["O", 0.2732, 0.7753, 0.6481], ["O", 0.0367, 0.8515, 0.592], ["O", 0.7543, 0.7772, 0.4648], ["O", 0.1373, 0.8126, 0.8604], ["O", 0.9836, 0.1018, 0.4462], ["Ga", 0.5743, 0.0505, 0.3636], ["Ga", 0.1592, 0.2423, 0.21], ["O", 0.8488, 0.9785, 0.6443], ["O", 0.44, 0.4406, 0.3797], ["Sn", 0.7795, 0.3831, 0.5851], ["Ga", 0.0682, 0.9346, 0.9448], ["Ga", 0.2314, 0.1336, 0.9651], ["O", 0.0704, 0.092, 0.9227], ["Ga", 0.5893, 0.4828, 0.8061], ["Ga", 0.772, 0.9433, 0.9079], ["Sn", 0.0259, 0.736, 0.154], ["O", 0.0397, 0.2994, 0.3028], ["O", 0.6747, 0.3838, 0.8999], ["O", 0.1317, 0.0809, 0.2398], ["O", 0.2084, 0.1655, 0.4616], ["Ga", 0.7194, 0.0785, 0.6558], ["O", 0.3916, 0.1789, 0.016], ["O", 0.5379, 0.3342, 0.166], ["Ga", 0.4963, 0.5824, 0.3119], ["Ga", 0.119, 0.4556, 0.0346], ["O", 0.1754, 0.4049, 0.4642], ["O", 0.2858, 0.4503, 0.0151], ["O", 0.6578, 0.8299, 0.8678], ["O", 0.8553, 0.7003, 0.208], ["Ga", 0.9935, 0.2215, 0.9923], ["Ga", 0.849, 0.5945, 0.6871], ["O", 0.8989, 0.4386, 0.7038], ["Ga", 0.2078, 0.7746, 0.3487], ["Ga", 0.9344, 0.8256, 0.7199], ["O", 0.6895, 0.5168, 0.6893], ["O", 0.5168, 0.132, 0.7933], ["O", 0.9843, 0.6656, 0.7526], ["O", 0.5898, 0.0818, 0.189], ["Sn", 0.585, 0.3285, 0.342], ["O", 0.4327, 0.566, 0.1709], ["Sn", 0.1119, 0.5254, 0.3593], ["O", 0.8598, 0.5555, 0.5265], ["Ga", 0.6122, 0.8947, 0.1408], ["Ga", 0.3396, 0.3992, 0.5134], ["O", 0.7472, 0.0771, 0.8271], ["O", 0.2188, 0.8026, 0.1915], ["O", 0.8907, 0.295, 0.4791], ["O", 0.2637, 0.6323, 0.8446], ["O", 0.2369, 0.9731, 0.001], ["Ga", 0.0602, 0.2593, 0.4744], ["O", 0.2419, 0.6397, 0.4303], ["Ga", 0.4251, 0.238, 0.8613], ["Ga", 0.4425, 0.1752, 0.1755], ["O", 0.1489, 0.2574, 0.0485], ["Ga", 0.2884, 0.7899, 0.813], ["O", 0.3746, 0.5163, 0.6189], ["Ga", 0.7573, 0.2372, 0.8546], ["O", 0.9355, 0.5088, 0.3161], ["O", 0.6607, 0.4138, 0.4645], ["O", 0.6602, 0.6023, 0.3016], ["O", 0.2691, 0.2052, 0.8223], ["Ga", 0.8312, 0.1526, 0.4019], ["O", 0.6361, 0.7325, 0.0774], ["O", 0.3723, 0.2742, 0.601], ["Ga", 0.7511, 0.1084, 0.1434], ["O", 0.7581, 0.2643, 0.2769], ["O", 0.0957, 0.4626, 0.8663], ["O", 0.7305, 0.2442, 0.6853], ["O", 0.2197, 0.9097, 0.4334], ["Sn", 0.5881, 0.8218, 0.451], ["O", 0.006, 0.9017, 0.1049], ["O", 0.6948, 0.1071, 0.4749], ["Ga", 0.2491, 0.0516, 0.357], ["O", 0.8364, 0.0388, 0.2776], ["O", 0.4656, 0.8654, 0.0694], ["Ga", 0.0965, 0.6345, 0.86], ["O", 0.5389, 0.7367, 0.6082], ["O", 0.3298, 0.0092, 0.6559], ["O", 0.9214, 0.159, 0.1203], ["Ga", 0.5312, 0.764, 0.9488], ["O", 0.4492, 0.3971, 0.8321], ["Sn", 0.2432, 0.1707, 0.6479], ["Ga", 0.338, 0.4391, 0.1709], ["O", 0.5081, 0.6084, 0.8891], ["O", 0.3136, 0.2853, 0.2234]]}, "structure_after_r2scan": {"lattice_angstrom": [[11.547, -0.093, 0.408], [-0.093, 11.313, -0.311], [0.408, -0.311, 11.094]], "sites_fractional": [["O", 0.9066, 0.905, 0.8731], ["Ga", 0.358, 0.5256, 0.8459], ["O", 0.0738, 0.6968, 0.3335], ["O", 0.0965, 0.0481, 0.6508], ["Ga", 0.982, 0.0452, 0.2416], ["O", 0.6052, 0.8963, 0.2947], ["Sn", 0.3619, 0.6717, 0.5718], ["Sn", 0.8996, 0.3523, 0.2208], ["Ga", 0.336, 0.9062, 0.1134], ["O", 0.7746, 0.4675, 0.1468], ["O", 0.0571, 0.6256, 0.0341], ["Ga", 0.7365, 0.6245, 0.1571], ["O", 0.4571, 0.2006, 0.3594], ["Ga", 0.1821, 0.9101, 0.5936], ["O", 0.4377, 0.715, 0.4023], ["O", 0.1772, 0.4882, 0.1972], ["Ga", 0.9694, 0.0074, 0.5639], ["Ga", 0.6716, 0.3607, 0.0798], ["O", 0.4716, 0.9632, 0.4824], ["Sn", 0.7945, 0.6038, 0.4051], ["O", 0.6234, 0.9359, 0.6284], ["O", 0.3661, 0.0282, 0.2282], ["O", 0.8196, 0.7479, 0.7048], ["O", 0.9851, 0.3795, 0.0645], ["O", 0.7453, 0.2214, 0.0322], ["Ga", 0.6739, 0.7872, 0.6719], ["O", 0.7356, 0.9642, 0.0625], ["O", 0.4262, 0.8633, 0.8001], ["Ga", 0.0209, 0.3608, 0.7703], ["O", 0.9365, 0.2488, 0.8592], ["O", 0.0931, 0.2798, 0.6406], ["Ga", 0.4612, 0.9764, 0.6705], ["O", 0.2489, 0.7812, 0.6575], ["O", 0.0182, 0.8532, 0.5896], ["O", 0.7283, 0.7539, 0.4916], ["O", 0.1087, 0.8232, 0.8579], ["O", 0.9962, 0.0783, 0.4154], ["Ga", 0.5399, 0.0577, 0.36], ["Ga", 0.1731, 0.2449, 0.2045], ["O", 0.819, 0.0518, 0.5734], ["O", 0.4578, 0.4485, 0.4245], ["Sn", 0.7877, 0.3857, 0.593], ["Ga", 0.0341, 0.9326, 0.9654], ["Ga", 0.2491, 0.1193, 0.9623], ["O", 0.0877, 0.0771, 0.9364], ["Ga", 0.5988, 0.4826, 0.824], ["Ga", 0.7527, 0.9458, 0.8988], ["Sn", 0.0207, 0.7331, 0.1758], ["O", 0.0506, 0.3029, 0.3048], ["O", 0.6804, 0.3917, 0.9188], ["O", 0.1449, 0.0814, 0.2202], ["O", 0.208, 0.1649, 0.4557], ["Ga", 0.6799, 0.0968, 0.6701], ["O", 0.4092, 0.1741, 0.0007], ["O", 0.5497, 0.342, 0.19], ["Ga", 0.4903, 0.5706, 0.3215], ["Ga", 0.1268, 0.457, 0.0309], ["O", 0.175, 0.4054, 0.4672], ["O", 0.2903, 0.4636, 0.9896], ["O", 0.6517, 0.8312, 0.8414], ["O", 0.8556, 0.6984, 0.2433], ["Ga", 0.0094, 0.2146, 0.996], ["Ga", 0.8584, 0.5917, 0.707], ["O", 0.8929, 0.4328, 0.7283], ["Ga", 0.2314, 0.7586, 0.3412], ["Ga", 0.9672, 0.809, 0.7422], ["O", 0.6979, 0.5268, 0.6992], ["O", 0.5188, 0.1212, 0.7341], ["O", 0.9995, 0.6506, 0.7598], ["O", 0.5874, 0.0986, 0.1961], ["Sn", 0.592, 0.3133, 0.3693], ["O", 0.4339, 0.5663, 0.1778], ["Sn", 0.1074, 0.52, 0.3655], ["O", 0.8806, 0.5495, 0.54], ["Ga", 0.6246, 0.8633, 0.1314], ["Ga", 0.3268, 0.4022, 0.5278], ["O", 0.7383, 0.0818, 0.8228], ["O", 0.2338, 0.797, 0.1842], ["O", 0.8936, 0.2763, 0.4871], ["O", 0.2669, 0.6655, 0.8653], ["O", 0.2679, 0.9509, 0.9776], ["Ga", 0.064, 0.2533, 0.4697], ["O", 0.2417, 0.6295, 0.4374], ["Ga", 0.4355, 0.2312, 0.8354], ["Ga", 0.4505, 0.1897, 0.1728], ["O", 0.1647, 0.2569, 0.0411], ["Ga", 0.2717, 0.831, 0.8333], ["O", 0.3379, 0.5246, 0.6564], ["Ga", 0.7724, 0.2441, 0.8625], ["O", 0.9367, 0.5005, 0.3205], ["O", 0.6975, 0.434, 0.4528], ["O", 0.6479, 0.6135, 0.3088], ["O", 0.2785, 0.1954, 0.8192], ["Ga", 0.8129, 0.134, 0.4291], ["O", 0.6749, 0.7198, 0.0615], ["O", 0.362, 0.278, 0.6075], ["Ga", 0.7494, 0.1122, 0.1566], ["O", 0.7579, 0.2633, 0.2755], ["O", 0.1107, 0.4637, 0.8589], ["O", 0.7191, 0.262, 0.7005], ["O", 0.2182, 0.9044, 0.4248], ["Sn", 0.5758, 0.8206, 0.4507], ["O", 0.0017, 0.8993, 0.1296], ["O", 0.6506, 0.1605, 0.4599], ["Ga", 0.2411, 0.0443, 0.3436], ["O", 0.8203, 0.0365, 0.287], ["O", 0.4812, 0.8483, 0.0569], ["Ga", 0.1078, 0.6354, 0.8678], ["O", 0.5259, 0.7279, 0.6086], ["O", 0.3056, 0.0055, 0.6572], ["O", 0.932, 0.1607, 0.1363], ["Ga", 0.513, 0.7755, 0.9035], ["O", 0.4632, 0.3914, 0.8181], ["Sn", 0.2329, 0.1684, 0.6453], ["Ga", 0.3361, 0.449, 0.1441], ["O", 0.5008, 0.6131, 0.8698], ["O", 0.3222, 0.3, 0.2098]]}, "run_times": ["r²SCAN and HSE06 on the channel's crystal in our DFT code (4 atoms): 11 s on 16 vCPUs (Intel Xeon).", "melt, quench and vibrations of the glass with PET-MAD, 6 runs (117 atoms): 2,495 to 3,438 s each on 4 vCPUs (AMD EPYC).", "r²SCAN relaxation of the glass in our DFT code, 6 runs (117 atoms): 201 to 480 s each on 16 vCPUs (AMD EPYC, Intel Xeon).", "levels of the glass in our DFT code, once with HSE06 and twice with dielectric-dependent PBE0, 6 runs (117 atoms): 393 to 730 s each on 16 vCPUs (AMD EPYC, Intel Xeon).", "melt and quench of the insulator on the channel with PET-MAD, 10 runs (307 atoms): 1,195 to 2,405 s each on 16 vCPUs (AMD EPYC, Intel Xeon).", "r²SCAN relaxation of the stack in our DFT code, 10 runs (397 atoms): 407 to 782 s each on 16 vCPUs (AMD EPYC, Intel Xeon)."]}